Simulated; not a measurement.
{"film": "amorphous In–Ga oxide (In:Ga = 1:1)", "defect": "one added H", "method": "Plane-wave PAW DFT in VASP 6.6.1, with the potentials In_d, Ga_d_GW, Zn, O and H, at 450 eV, in a periodic amorphous cell of about 72 metal atoms, made self-consistent at the one k-point (¼, ¼, ¼). Each run begins with a rough one in PBEsol, which in a charged cell gives a BRMIX warning, as it starts from neutral atoms. Every run is a single point at a structure that r²SCAN relaxed in our DFT code, in a cell that a learned potential had quenched. A defect's structure is a minimum from a search about one site. It needn't be the lowest there, nor its charge the stable one. The cell has one defect for about 100 O, and a uniform background cancels any charge. Its O are matched to the perfect film's by the least movement, which also names any vacant site, and a distance from the defect is from the nearest of that site and its H. r²SCAN and LAK are meta-GGAs, and HSE06 is a screened hybrid. A shift is a core electron's binding energy, as XPS sees it, less its element's mean in the perfect cell. An initial-state shift has no hole, and is that of the depth of r²SCAN's 1s level, for the metals too. A shift with the hole comes from the cost in total energy of taking an electron from one atom's O 1s, In 3d, Ga 2p or Zn 2p shell and out of the cell, while the valence electrons relax, without spin, and the atoms and the other core electrons are held. That cost less the 1s level's depth is set against its mean over eight O, or two atoms of that metal, drawn at random from the perfect cell, and the difference is added to the initial-state shift. A defect's cell is aligned with the perfect one on the levels of the half of the atoms that lie furthest from the defect. The atoms described are any hydroxyl's O, the nearest metal to any H on metal and, where electrons are trapped, the nearby metal or pair of metals whose spheres gain most s electrons in r²SCAN. Beside an H, those must also match the metals that hold the electrons in our DFT code. If that leaves no O or no metal, the most changed one is added, which is that within 4 Å whose 1s level the defect moves most, up or down. In, Ga and Zn count as bonded to O within 2.65, 2.35 and 2.5 Å, and to H within 2.45, 2.2 and 2.25, and H to O within 1.3.", "film's_making": "The film is modelled by 8 cubic, periodic and stoichiometric cells of 180 atoms, with no surface and no hydrogen of their own. A learned potential cooled each from a melt, at 10 K/ps from 1,900 to 700 K, at no pressure. r²SCAN relaxed the cells to zero pressure, though a cube keeps a shear stress of about 1 GPa, and aged them: it put a vacancy (neutral, and +2) or a proton at each O, or a hydride beside each metal atom, relaxed, undid that and relaxed again, and kept any form that was over 0.04 eV lower with no O–O or metal–metal bond. A wider search can still find lower ones. A sputtered or ALD film isn't made so, and its structure may differ.", "known_errors": "An initial-state shift can have the wrong sign beside a defect: in our first 450 or so defects, r²SCAN's hole added 0.4 to 1.0 eV at a hydroxyl, and took 0.3 to 1.0 eV from a metal with trapped electrons, 0.2 ± 0.1 from a hydride's metal and 0.1 ± 0.2 from an O beside a vacancy. Beside a charged defect that was alone, with no free carriers, the shifts would be roughly 0.2 eV higher for each positive charge and lower for each negative one, which can be 100% of them, and that isn't added. The few drawn atoms leave the zero of the shifts with a hole unsure by about 0.04 eV, or 8% of a shift of 0.5 eV. In five defects' cells, a cutoff of 600 eV or four k-points moved r²SCAN's shifts by at most 0.01 eV, or 2% of their mean size. Between gases, such shifts were within about 5% of those of PySCF with all electrons, though each metal had only two or three gases. No larger cell was tried, and no second code has repeated a film.", "lab_check": "Against hydroxyls' measured O 1s shifts in eight crystalline hydroxides and oxyhydroxides, r²SCAN's were 14% (0.16 eV) off on average, mostly too small, which passes our bar of 25%. LAK's and HSE06's were 12% off. In amorphous InGaZnO₄, ZnGa₂O₄ and ZnAl₂O₄, seven separations of O 1s from a metal's line, less the same in that metal's own oxide, were 92% (0.23 eV) off in r²SCAN, which misses that bar, though the sources themselves scatter by 0.1 to 0.3 eV. The shifts of metal–metal bonds in GaSe and InSe had the right sign and were 33% too small, but are too few for a test. No shift at a vacancy or a hydride was checked.", "series": "XPS shifts: added H atoms in amorphous In–Ga oxide (In:Ga = 1:1)", "cell": {"name": "cell 2, site 170", "atoms_with_no_defect": "In36 Ga36 O108", "side_Å": 13.21, "film's_density_g/cm³": 6.02}, "charge": "−1", "hydrogen_is": "H on metal", "atoms_within_4_Å_of_the_defect_or_described_below,_by_their_numbers_in_this_cell,_xyz_in_Å": "H 180: 0.00 0.00 0.00; Ga 58: -0.50 0.63 1.34; O 107: -1.00 -2.16 0.53; Ga 70: -2.04 -1.28 -0.70; Ga 40: 0.74 -2.43 -0.21; O 176: -0.70 2.44 0.93; O 116: 0.94 -1.70 -1.89; O 170: -1.68 -0.27 -2.16; O 173: 2.04 1.79 0.54; In 11: 0.20 0.10 -2.86; O 77: -2.15 0.03 2.00; O 112: 0.60 0.39 2.86; O 174: 1.67 1.40 -2.23; O 80: 2.11 -2.12 0.97; Ga 51: 2.94 1.06 -0.86; O 149: -3.71 -0.47 -0.41; O 124: 3.41 -0.53 -1.60; In 26: 1.17 3.68 0.07; O 140: -2.48 2.58 -1.73; In 32: 2.31 1.84 2.69", "about_this_form": ["This form came from a search for H on metal, which usually isn't the lowest at this charge: in r²SCAN a hydroxyl beside a metal–metal bond is often lower."], "atoms": [{"line": "O 1s of atom 107", "is": "the most changed O within 4 Å", "neighbours_(and_how_many_O_each_metal_has)": "Ga at 1.84 Å (4 O), Ga at 1.92 Å (4 O), In at 2.25 Å (6 O)", "from_the_defect_Å": 2.44, "in_the_perfect_film": "Ga at 1.85 Å (4 O), Ga at 1.91 Å (4 O), Ga at 1.91 Å (4 O)", "moved_from_there_Å": 1.25, "initial-state_shift_in_r²SCAN_eV": 0.32, "of_which_the_change_from_the_perfect_film_eV": -0.52, "shift_with_the_hole_eV": {"r²SCAN": 0.33, "LAK": 0.32, "HSE06": 0.34}}, {"line": "Ga 2p of atom 58", "is": "the nearest metal to an H on metal", "neighbours": "O at 1.87, 1.87 and 1.89 Å; H at 1.56 Å; nearest metal Ga at 3.18 Å", "from_the_defect_Å": 1.56, "in_the_perfect_film": "O at 1.84, 1.85, 1.86 and 1.91 Å; nearest metal Ga at 3.10 Å", "moved_from_there_Å": 0.29, "initial-state_shift_in_r²SCAN_eV": -0.07, "of_which_the_change_from_the_perfect_film_eV": -0.15, "shift_with_the_hole_eV": {"r²SCAN": -0.23, "LAK": -0.25, "HSE06": -0.26}}], "other_atoms_within_4_Å": {"columns": "the atom (and its neighbours), its distance from the defect in Å, its initial-state shift in r²SCAN, and the change in that from the perfect film, in eV", "rows": ["Ga 70 (4 O) 2.51 0.14 0.12", "Ga 40 (4 O) 2.55 -0.12 -0.08", "O 176 (InGa3) 2.71 -0.04 0.01", "O 116 (In2Ga) 2.71 -0.33 -0.03", "O 170 (In2Ga) 2.74 -0.18 0.19", "O 173 (In2Ga) 2.77 -0.23 0.00", "In 11 (5 O) 2.87 -0.10 0.05", "O 77 (In2Ga) 2.94 -0.15 0.11", "O 112 (In3Ga) 2.95 0.29 -0.03", "O 174 (In2Ga) 3.12 0.29 0.03", "O 80 (InGa2) 3.14 0.04 0.07", "Ga 51 (4 O) 3.24 0.07 0.13", "O 149 (In2Ga2) 3.76 -0.02 0.16", "O 124 (InGa2) 3.80 -0.24 0.11", "In 26 (6 O) 3.86 0.25 0.00", "O 140 (In2Ga) 3.98 -0.20 0.04", "In 32 (6 O) 3.99 -0.14 -0.01"]}, "initial-state_shifts_in_r²SCAN_of_the_cell's_108_O": {"mean_change_from_the_perfect_film_of_the_12_within_4_Å_eV": 0.01, "greatest_eV": {"here": 1.06, "at_the_same_sites_in_the_perfect_film": 1.05}, "number_over_+0.8_eV": {"here": 1, "at_the_same_sites_in_the_perfect_film": 2}}, "rough_addition_to_the_shifts_beside_the_defect_if_it_were_alone,_with_no_background_or_free_carriers,_as_a_point_charge_in_the_film's_calculated_static_permittivity_eV": -0.2, "mean_seconds_for_one_hole_on_16_vCPUs,_with_the_last_two_starting_from_r²SCAN's_orbitals": {"the start in PBEsol": 342, "r²SCAN": 518, "LAK": 672, "HSE06": 3182}, "run_times": ["r²SCAN ground state, with core levels and field gradients, in VASP, 2 runs (180 to 181 atoms): 407 to 593 s each on 16 vCPUs (AMD EPYC, Intel Xeon).", "single points with a core hole in r²SCAN, then LAK, then HSE06, in VASP, 2 runs (181 atoms): 4,494 to 4,936 s each on 16 vCPUs (AMD EPYC).", "LAK ground state, with core levels and field gradients, in VASP (181 atoms): 1,391 s on 16 vCPUs (AMD EPYC).", "HSE06 ground state, with core levels and field gradients, in VASP (181 atoms): 3,977 s on 16 vCPUs (Intel Xeon)."]}